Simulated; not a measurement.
{"formula": "Bi2(SeO3)3", "space_group": "P2_1/c", "property": "point defect", "of": {"defect": "interstitial H"}, "method": {"name": "HSE06 supercell at one k-point, with the atoms held where r²SCAN left them after a search in PBEsol, and corrected for its size", "program": "VASP 6.6.1, with our DFT code for the band gap and the permittivities, and pydefect 0.10.1 for the correction", "known_error": "This sort of defect wasn't checked systematically, but donors' levels deeper than 0.1 eV were 0.3 eV from measured ones on average, and anion vacancies' 0.5 eV."}, "notes": ["Charges from +1 to −1 were calculated, in a supercell of 112 atoms whose images lie 9.5 Å apart. There, at one mean-value k-point, away from Γ, VASP relaxed ten defect structures with PBEsol, and then, with r²SCAN, the best at each charge that the defect held. A relaxation stops, often at its first step in the second functional, once it is predicted to gain under 4 meV more in the first or 8 meV in the second, and that gain is counted. One that runs out of steps may have up to 50 meV left. The size correction (after Kumagai and Oba) uses a static permittivity of 15 to 26 by axis.", "Only its likeliest places were calculated, so a lower one may have been missed. Only the nearest neighbours are listed, so longer bonds may be left out.", "In such a compound of Bi, HSE06's gap may be too wide as well as too narrow, and the levels' depths err with it.", "The remaining notes are on the crystal's structure and ground state.", "With spin–orbit coupling a gap in r²SCAN is usually too narrow, so it needn't be nearer the real one than the gap without."], "caution": "Some of these results are doubtful; see the notes after them.", "structure": {"cell": {"a": 13.543, "b": 4.735, "c": 15.402, "beta": 117.67}, "sites": [["Bi", "4e", 0.1534, 0.1377, 0.3439], ["Bi", "4e", 0.3313, 0.1332, 0.6887], ["Se", "4e", 0.0682, 0.7165, 0.1234], ["Se", "4e", 0.3293, 0.6224, 0.5185], ["Se", "4e", 0.4286, 0.5934, 0.8673], ["O", "4e", 0.0452, 0.6505, 0.7181], ["O", "4e", 0.057, 0.0506, 0.4326], ["O", "4e", 0.1567, 0.0551, 0.6827], ["O", "4e", 0.2131, 0.7039, 0.4109], ["O", "4e", 0.288, 0.6789, 0.6061], ["O", "4e", 0.2976, 0.0359, 0.293], ["O", "4e", 0.3179, 0.2377, 0.0102], ["O", "4e", 0.4127, 0.5573, 0.3395], ["O", "4e", 0.4892, 0.0337, 0.3003]], "relaxed_in": "r²SCAN", "starting_structure": "a measured one from the Crystallography Open Database"}, "values": {"host_band_gap_eV": 4.78, "stable_charges": [1, -1], "transition_levels": [{"charges": "+1/-1", "above_valence_band_eV": 3.07, "below_conduction_band_eV": 1.71}]}, "ground_state": {"method": "r²SCAN", "program": "our DFT code", "energy_above_hull_meV_per_atom": 0, "magnetic_order": "none"}, "notes_on_the_results": {"notes": ["VASP then ran HSE06 on three of the defect's structures and on the perfect cell, with the atoms held. Those are the states that were stable in r²SCAN or might become so, and the hybrid hasn't tested any other charge. The valence-band top is the perfect cell's highest level, moved by r²SCAN's step from its k-point to the true top, and the gap of 4.8 eV is HSE06's by our DFT code. These values leave out spin–orbit coupling, which narrows the ground state's gap by 0.72 eV.", "As the Fermi level rises through the gap, the defect's charge goes from +1 to −1. (+1/−1) lies 3.07 eV above the valence-band top and 1.71 eV below the conduction-band bottom. It takes more than one electron at once (negative U), and there the charge 0 lies 0.47 eV higher.", "Counting from the valence-band top, the study from r²SCAN's energies, in the same gap, has (+1/−1) at 2.97 eV.", "At a charge of +1, it has 1 O at 1.03 Å. At a charge of −1, it has 1 O at 1.01 Å, and one O atom has moved 1.1 Å away from it.", "At a charge of 0, HSE06 leaves a force of 1.0 eV/Å, net of any in the perfect cell, on an atom of a localised state that misses being stable by 0.47 eV, so that state might gain up to some tenths of an eV by relaxing.", "The remaining notes are on the crystal's structure and ground state.", "The ground state's band edges weren't searched for again with spin–orbit coupling, so its gap with that may be too wide.", "Without spin–orbit coupling, a wide gap in r²SCAN of an oxide of Bi is typically within about 10% of the measured edge of absorption."]}, "run_times": {"this_property": ["Our DFT code, HSE06 single point with band energies (56 atoms, 8 k-points, bands at 5 k-points): 7.0 min on 32 vCPUs (AMD EPYC).", "Our DFT code, r²SCAN single point with band energies (56 atoms, 30 k-points, bands at 4 k-points): 17 s on 16 vCPUs (AMD EPYC).", "Our DFT code, r²SCAN DFPT Γ-point phonons, permittivity and Born charges with their ground state (56 atoms, 15 k-points, further k-points of its own for the field's response): 7.0 min on 16 vCPUs (AMD EPYC).", "pydefect, finite-size charge corrections, 12 runs: 2 to 4 s each on 4 vCPUs (AMD EPYC), summing to 36 s.", "Its runs, timed or not, include those on the perfect crystal, and the semilocal search for the defect's structures."]}}